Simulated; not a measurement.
{"material": "AlN with Sc on 8.33% of the cation sites, as a (0001) film at 0% biaxial strain", "series": ["AlN with 4 X on cation sites, in a cell of 48 formula units, as a film at 0% strain: the element X changes", "AlN with n Sc on cation sites, in a cell of 48 formula units, as a film at 0% strain: the number n changes", "AlN with 4 Sc on cation sites, in a cell of 48 formula units, as a film: the strain changes"], "method": "Plane-wave PAW DFT in our DFT code, with static nuclei, in a neutral periodic cell of 48 formula units, Al44Sc4N48. Structures were searched with the learned potential PET-MAD, which also proposed the steps, and relaxed on r²SCAN+rVV10's forces at the k-point (¼, ¼, ¼). Values in r²SCAN, PBEsol and LDA are each relaxed again in that functional, on its own lattice, and HSE06's are single points on the r²SCAN+rVV10 structures. Energies, gaps and charges are taken on four k-points that include Γ, after a search for lower electronic states, which also tries spin in the main method, and in the others if the gap is narrow. A gap is between the last filled and the first empty level there, a defect's included. The smooth cutoff is centred at 570 eV, or 510 eV in HSE06. The film is a bulk cell with no surfaces, whose plane is held at this strain from the same composition's stress-free wurtzite phase (positive is tensile). Its height is free. The cations are in one fixed quasi-random arrangement. Coordinations are Hoppe's effective ones, with their weighted bond lengths. The dopants' and vacancies' sites aren't searched again in the reversed state, so it can differ in energy. Uniform reversal is a climbing elastic band on which the columns of atoms along c are held in step. The atoms are otherwise free. A barrier is its top over the starting state. That top wasn't tested for a second unstable direction, so a lower way may lie beside it. The polarisation is half the charge that a reversal moves along c, by Berry phases. Those phases, and the images' and the reversed state's energies, are at (¼, ¼, ¼). The steepest slope is the field along c at which the band's own path would run downhill throughout. Nothing is relaxed in a field, so it only estimates the intrinsic coercive field. Real films switch by nuclei and moving walls, at lower fields. The free path holds no atoms, and its barrier depends on the cell's size. It was searched with PET-MAD, on which its way between the saddles rests. The other methods have only the saddle that is highest in the main one.", "known_errors": ["The checks against measurements give mean differences, for r²SCAN+rVV10 unless another method is named. Our marks were set beforehand. A value's is in brackets, and changes between compositions or stresses have to be within 50% of their size, with 80% going the right way.", "The polarisation, against the remanent one of AlScN, AlBN, AlYN, AlGdN, GaScN and ZnMgO films: 7% off on 15 values (mark 10%); the changes are 37% off; 6 of 6 go the right way. This met our marks.", "The steepest slope of a uniform reversal's energy against its polarisation, in stress-free cells, against alloy films' coercive fields: 4.0 times as large on 9 values (mark 50%). This missed our marks. In clamped AlScN it's 6 times. Films switch by nuclei and moving walls.", "That slope's relative changes, against those of coercive fields: the changes are 39% off; 12 of 14 go the right way. This met our marks.", "Barriers have no measured values. Other dopants weren't checked, nor the effects of vacancies.", "VASP's r²SCAN+rVV10 differs by 1% on 6 barriers (of 228 meV per formula unit on average).", "In undoped crystals, on 24 barriers (of 409 meV per formula unit on average), the differences from the RPA are 3% for r²SCAN+rVV10, 4% for r²SCAN, 8% for PBEsol, 4% for LDA and 2% for HSE06.", "The free path is searched twice, the second time harder, and the lower sound one is kept. ", "Our DFT code warns that the Berry phases' mesh is coarse, but 2×2×4 k-points changed 7 polarisations by 0.2% at most.", "Another quasi-random arrangement of the dopants changed 12 uniform barriers by 4% on average, and 19 meV per formula unit at most."], "starting_state": {"r²SCAN+rVV10": {"a_A": 3.142, "c_A": 4.987, "c_over_a": 1.587, "mean_u": 0.3842, "least_and_most_buckling_of_a_column_A": [0.48, 0.61], "volume_per_cation_site_A3": 21.31, "by_element": {"Al": {"coordination": 4.0, "bond_A": 1.894, "bader_charge_e": 2.5}, "Sc": {"coordination": 4.0, "bond_A": 2.055, "bader_charge_e": 1.89}, "N": {"coordination": 3.9, "bond_A": 1.902, "bader_charge_e": -2.45}}, "mean_stress_in_the_plane_GPa": -0.1}, "gap_eV": {"r²SCAN+rVV10": 4.67, "HSE06": 5.48}}, "uniform_reversal": {"by the layered hexagonal structure": {"motion": "Each buckled layer flattens, and buckles the other way.", "barrier_meV_per_formula_unit": {"r²SCAN+rVV10": 379.1, "r²SCAN": 385.3, "PBEsol": 338.8, "LDA": 343.2, "HSE06": 375.9}, "polarisation_uC_per_cm2": {"r²SCAN+rVV10": 129.3, "r²SCAN": 129.2, "PBEsol": 128.2, "LDA": 130.1}, "steepest_slope_as_a_field_there_and_back_MV_per_cm": {"r²SCAN+rVV10": [35.2, 35.2], "r²SCAN": [35.3, 35.3], "PBEsol": [31.8, 31.8], "LDA": [32.9, 32.9]}, "reversed_state's_energy_meV_per_formula_unit": {"r²SCAN+rVV10": 0.0, "r²SCAN": 0.0, "PBEsol": 0.0, "LDA": 0.0}, "r²SCAN+rVV10": {"anions'_mean_travel_against_the_cations_A": 1.155, "effective_charge_of_an_anion_over_that_travel_e": -2.98, "images": {"charge_switched_uC_per_cm2": [0.0, 8.4, 21.0, 38.7, 62.8, 93.4, 129.4, 165.5, 195.9, 220.0, 237.7, 250.3, 258.7], "energy_meV_per_formula_unit": [0.0, 20.0, 76.4, 157.4, 253.7, 341.2, 379.2, 340.8, 253.4, 157.4, 76.3, 20.0, 0.0], "largest_force_left_eV_per_A": 0.04}}, "top": {"r²SCAN+rVV10": {"a_A": 3.142, "c_A": 4.414, "c_over_a": 1.405, "mean_u": 0.5, "least_and_most_buckling_of_a_column_A": [0.0, 0.0], "volume_per_cation_site_A3": 18.87, "by_element": {"Al": {"coordination": 3.6, "bond_A": 1.83, "bader_charge_e": 2.53}, "Sc": {"coordination": 4.3, "bond_A": 2.015, "bader_charge_e": 1.85}, "N": {"coordination": 3.5, "bond_A": 1.84, "bader_charge_e": -2.47}}, "mean_stress_in_the_plane_GPa": -33.3}, "gap_eV": {"r²SCAN+rVV10": 3.0, "HSE06": 3.85}}}}, "lowest_free_path_found": {"search": "PET-MAD relaxed 10 paths, towards 1 reversed state. The one that was kept, by its r²SCAN+rVV10 top, began as the route by the layered hexagonal structure, taken by single columns. It has 21 high summits in PET-MAD, of which r²SCAN+rVV10 refined 1.", "barrier_meV_per_formula_unit": {"r²SCAN+rVV10": 83.5, "r²SCAN": 79.9, "PBEsol": 81.6, "LDA": 85.0, "HSE06": 80.4}, "r²SCAN+rVV10": {"barrier_eV_per_cell": 4.01, "barrier_over_the_lowest_uniform_one": 0.22, "columns_at_the_top": {"under a fifth of the way": 10, "on their way": 1, "over four fifths of the way": 13}}, "top": {"r²SCAN+rVV10": {"a_A": 3.142, "c_A": 5.065, "c_over_a": 1.612, "mean_u": 0.5148, "least_and_most_buckling_of_a_column_A": [-0.65, 0.64], "volume_per_cation_site_A3": 21.65, "by_element": {"Al": {"coordination": 3.9, "bond_A": 1.886, "bader_charge_e": 2.5}, "Sc": {"coordination": 4.0, "bond_A": 2.056, "bader_charge_e": 1.89}, "N": {"coordination": 3.9, "bond_A": 1.894, "bader_charge_e": -2.45}}, "mean_stress_in_the_plane_GPa": -1.3}, "gap_eV": {"r²SCAN+rVV10": 4.2, "HSE06": 4.93}}}, "changes": {"from": "AlN with Sc on 8.33% of the cation sites, stress-free", "the barrier to uniform reversal by the layered hexagonal structure, in meV per formula unit": {"r²SCAN+rVV10": 196.2, "r²SCAN": 193.6, "PBEsol": 188.4, "LDA": 195.3, "HSE06": 195.5, "methods_agree_on_the_sign": "yes"}, "the barrier on the lowest free path found, in meV per formula unit": {"r²SCAN+rVV10": 0.5, "r²SCAN": 0.3, "PBEsol": 0.6, "LDA": 0.8, "HSE06": 0.5, "methods_agree_on_the_sign": "too close to tell"}, "the polarisation that reverses by the layered hexagonal structure, in μC/cm²": {"r²SCAN+rVV10": 0.0, "r²SCAN": 0.0, "PBEsol": 0.0, "LDA": -0.1, "methods_agree_on_the_sign": "too close to tell"}}, "r²SCAN+rVV10_structure_at_the_top_by_the_layered_hexagonal_structure": {"cell_A": [[9.425, 0.0, 0.0], [0.0, 10.883, 0.0], [0.0, 0.0, 8.828]], "fractional_positions": {"Al": "0.0000 0.0014 0.9717; 0.1662 0.2507 0.9714; 0.0013 0.1673 0.2184; 0.1644 0.4171 0.2174; 0.9953 0.0018 0.4703; 0.1622 0.2504 0.4704; 0.9999 0.1674 0.7236; 0.1626 0.4163 0.7236; 0.9993 0.4998 0.9701; 0.1650 0.7501 0.9702; 0.0023 0.6656 0.2183; 0.1638 0.9155 0.2177; 0.9945 0.4999 0.4718; 0.1606 0.7502 0.4718; 0.9996 0.6654 0.7238; 0.1625 0.9164 0.7242; 0.3318 0.9995 0.9711; 0.5003 0.2465 0.9732; 0.3310 0.1678 0.2174; 0.4996 0.4121 0.2193; 0.5043 0.2467 0.4692; 0.3302 0.1643 0.7248; 0.3322 0.5012 0.9709; 0.4993 0.7515 0.9684; 0.3303 0.6692 0.2166; 0.4996 0.9205 0.2173; 0.5034 0.7516 0.4742; 0.3308 0.6722 0.7246; 0.5018 0.9177 0.7249; 0.6679 0.9995 0.9708; 0.8337 0.2489 0.9722; 0.6679 0.1656 0.2185; 0.8361 0.4122 0.2184; 0.6721 0.0000 0.4714; 0.8336 0.2491 0.4699; 0.6702 0.1622 0.7237; 0.8370 0.4148 0.7239; 0.6690 0.4991 0.9713; 0.8356 0.7515 0.9691; 0.8360 0.9203 0.2186; 0.6727 0.4991 0.4715; 0.8359 0.7517 0.4736; 0.6697 0.6701 0.7230; 0.8357 0.9174 0.7237", "Sc": "0.3318 0.9988 0.4709; 0.5024 0.4140 0.7233; 0.3311 0.5021 0.4691; 0.6674 0.6672 0.2203", "N": "0.0010 0.0030 0.2175; 0.1658 0.2512 0.2179; 0.9990 0.1659 0.4722; 0.1519 0.4125 0.4685; 0.9995 0.0022 0.7246; 0.1662 0.2505 0.7240; 0.0003 0.1676 0.9699; 0.1663 0.4171 0.9730; 0.9983 0.5003 0.2176; 0.1650 0.7496 0.2176; 0.9984 0.6640 0.4731; 0.1505 0.9120 0.4697; 0.9994 0.4997 0.7244; 0.1633 0.7516 0.7244; 0.9995 0.6658 0.9691; 0.1653 0.9165 0.9723; 0.3308 0.0010 0.2175; 0.4995 0.2460 0.2179; 0.3320 0.1795 0.4706; 0.5131 0.4109 0.4688; 0.3307 0.9973 0.7247; 0.5010 0.2340 0.7240; 0.3316 0.1662 0.9716; 0.4995 0.4153 0.9731; 0.3337 0.5008 0.2175; 0.4884 0.7576 0.2178; 0.3324 0.6825 0.4721; 0.5144 0.9137 0.4732; 0.3214 0.5069 0.7236; 0.5009 0.7505 0.7247; 0.3328 0.6679 0.9697; 0.4999 0.9184 0.9689; 0.6677 0.9995 0.2174; 0.8349 0.2472 0.2208; 0.6694 0.1643 0.4691; 0.8340 0.4140 0.4709; 0.6696 0.9977 0.7249; 0.8330 0.2492 0.7214; 0.6683 0.1658 0.9731; 0.8346 0.4145 0.9714; 0.6679 0.4869 0.2174; 0.8468 0.7573 0.2215; 0.6687 0.6658 0.4744; 0.8342 0.9169 0.4715; 0.6806 0.5064 0.7250; 0.8359 0.7523 0.7211; 0.6677 0.6678 0.9686; 0.8346 0.9172 0.9708"}}, "run_times": ["one route's r²SCAN+rVV10 relaxations and elastic bands in our DFT code, with starts and steps from PET-MAD (96 atoms): 589 s on 8 vCPUs (AMD EPYC).", "a search for paths with PET-MAD, and its r²SCAN+rVV10 saddles in our DFT code, 2 runs (96 atoms): 2,323 to 4,318 s each on 16 vCPUs (AMD EPYC).", "r²SCAN+rVV10 single points in our DFT code, with a search for lower electronic states and Bader charges (96 atoms): 180 s on 16 vCPUs (AMD EPYC).", "the phases, bands and saddle relaxed again in r²SCAN, in our DFT code, with steps from PET-MAD (96 atoms): 296 s on 8 vCPUs (AMD EPYC).", "r²SCAN single points in our DFT code, with a search for lower electronic states (96 atoms): 93 s on 16 vCPUs (AMD EPYC).", "the phases, bands and saddle relaxed again in PBEsol, in our DFT code, with steps from PET-MAD (96 atoms): 296 s on 8 vCPUs (AMD EPYC).", "PBEsol single points in our DFT code, with a search for lower electronic states (96 atoms): 27 s on 16 vCPUs (AMD EPYC).", "the phases, bands and saddle relaxed again in LDA, in our DFT code, with steps from PET-MAD (96 atoms): 297 s on 8 vCPUs (AMD EPYC).", "LDA single points in our DFT code, with a search for lower electronic states (96 atoms): 28 s on 16 vCPUs (AMD EPYC).", "HSE06 single points in our DFT code, with a search for lower electronic states (96 atoms): 22 s on one H200.", "r²SCAN+rVV10 single points in our DFT code, with a search for lower electronic states and Berry phases (96 atoms): 195 s on 16 vCPUs (AMD EPYC).", "r²SCAN single points in our DFT code, with a search for lower electronic states and Berry phases (96 atoms): 156 s on 16 vCPUs (AMD EPYC).", "PBEsol single points in our DFT code, with a search for lower electronic states and Berry phases (96 atoms): 55 s on 16 vCPUs (AMD EPYC).", "LDA single points in our DFT code, with a search for lower electronic states and Berry phases (96 atoms): 40 s on 16 vCPUs (AMD EPYC)."]}